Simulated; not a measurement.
{"formula": "Hf2Zn2Al", "space_group": "Cmmm", "property": "electric field gradients and quadrupole couplings", "method": {"name": "r²SCAN", "program": "dft", "known_error": "In our tests on 74 crystals, 83 quadrupole couplings of various elements lay typically 10% from the measured ones, and within 25% four times in five, though small ones can be far off."}, "notes": ["The gradients are for atoms at rest. Vzz is the tensor's principal value of largest size. A coupling is the size of eQVzz/h, for the isotope's tabulated quadrupole moment Q (Stone, IAEA, INDC(NDS)-0833, 2021).", "Spin–orbit coupling is left out, which can move the gradients at and beside Hf. In our tests it moved some heavy elements' by next to nothing, and Bi's in Bi₂Se₃ by over half."], "caution": "Some of these results are doubtful; see the notes after them.", "structure": {"cell": {"a": 4.236, "b": 13.199, "c": 3.084}, "sites": [["Hf", "4i", 0, 0.1162, 0], ["Zn", "4j", 0, 0.3005, 0.5], ["Al", "2c", 0.5, 0, 0.5]], "relaxed_in": "r²SCAN", "starting_structure": "a calculated one from the Alexandria database"}, "values": {"sites": {"Hf": {"Vzz_1e21_V_per_m2": -18.9, "asymmetry": 0.2, "isotope": "177Hf", "quadrupole_coupling_size_MHz": 1540, "highest_NQR_line_MHz": 329}, "Zn": {"Vzz_1e21_V_per_m2": 3.85, "asymmetry": 0.5, "isotope": "67Zn", "quadrupole_coupling_size_MHz": 11.4, "highest_NQR_line_MHz": 3.26}, "Al": {"Vzz_1e21_V_per_m2": -1.88, "asymmetry": 0.8, "Vzz_axis": "along a", "isotope": "27Al", "quadrupole_coupling_size_MHz": 6.67, "highest_NQR_line_MHz": 1.82}}}, "ground_state": {"method": "r²SCAN", "program": "dft", "energy_above_hull_meV_per_atom": 26, "magnetic_order": "none"}, "notes_on_the_results": {"notes": ["By Löwdin's projections, Al's p orbital along the axis of Vzz holds 0.99 electrons, and the two across it 0.87 each on average. These counts move charge from anions to cations, so they compare only between sites with like neighbours, and to about 0.03 electron. In our tests an imbalance of under 0.2 electron followed the gradient poorly.", "At Hf and Zn, a coarser mesh of k-points may change the gradient by up to a quarter, or by 0.04 × 10²¹ V/m² where it is small."]}, "run_times": {"this_property": ["r²SCAN single point with electric field gradients (5 atoms, 4,480 k-points): 16 s on 16 vCPUs (AMD EPYC).", "r²SCAN single point with electric field gradients (5 atoms, 2,100 k-points): 27 s on 4 vCPUs (AMD EPYC).", "r²SCAN single point (5 atoms, 1,080 k-points): 21 s on 4 vCPUs (AMD EPYC).", "Together these used 7.5 vCPU-minutes."]}}